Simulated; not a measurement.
{"formula": "LiCd4As3", "space_group": "R-3m", "property": "band gap", "method": {"name": "HSE06, without phonons or spin–orbit coupling, but for the values that name the coupling", "program": "dft", "known_error": "In our tests on 27 semiconductors to which it gave under 1 eV, HSE06 missed the measured gap by 0.2 eV on average."}, "notes": ["The change that spin–orbit coupling makes to the gap is from HSE06 made self-consistent with it.", "In our tests on 16 gaps under 4 eV, HSE06 with the coupling was 0.2 eV narrower than measured on average, and it can be 1 eV narrower in an ionic crystal."], "caution": "Some of these results are doubtful; see the notes after them.", "structure": {"cell": {"a": 4.45, "c": 32.728}, "sites": [["Li", "3a", 0, 0, 0], ["Cd", "6c", 0, 0, 0.2026], ["Cd", "6c", 0, 0, 0.4002], ["As", "3b", 0, 0, 0.5], ["As", "6c", 0, 0, 0.2846]], "relaxed_in": "r²SCAN", "starting_structure": "a guess, made by putting other elements into another crystal's structure, and relaxing or resizing it with learned potentials"}, "values": {"band_gap_eV": 0.16, "gap_type": "direct", "valence_top_at": "Γ", "conduction_bottom_at": "Γ", "least_direct_gap_eV": 0.16, "band_gap_with_spin_orbit_eV": 0.0}, "ground_state": {"method": "r²SCAN", "program": "dft", "energy_above_hull_meV_per_atom": 48, "band_gap_eV": 0.0, "magnetic_order": "none"}, "notes_on_the_results": {"notes": ["With the coupling, the bands touch or nearly do, so any gap is under 0.05 eV.", "The real crystal may still have a narrow gap.", "The remaining notes are on the crystal's structure and ground state.", "The ground state's bands, in r²SCAN, touch or overlap only slightly, and that functional can close a real gap."]}, "run_times": {"this_property": ["HSE06 single point with band energies, 3 runs (8 atoms, 100 k-points): from 47 s to 93 s (both of those: bands at 3 k-points) on 16 vCPUs (Intel Xeon), summing to 3.2 min.", "r²SCAN+SOC single point with band energies (8 atoms, 169 k-points, with a search for the band edges over many further k-points): 9 s on 16 vCPUs (AMD EPYC).", "HSE06+SOC single point with band energies (8 atoms, 100 k-points, bands at 1 k-point): 4.0 min on 32 vCPUs (Intel Xeon).", "Together these used 3.0 vCPU-hours."]}}